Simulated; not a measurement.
{"formula": "CaCu2AgAs2", "space_group": "P-3m1", "property": "optical response and colour of a metal", "method": {"name": "r²SCAN", "program": "dft", "known_error": "In our tests on 21 metals, its reflectance near 633 nm missed the measured one by 4 percentage points in the median, but by 19 to 28 in copper, TiN and AuAl₂, and in an earlier test by 38 in VN."}, "notes": ["The spectrum is that of independent particles, without local fields or spin–orbit coupling. The free electrons' damping isn't calculated, but taken as 0.1 eV. The transitions between bands are smeared by 0.1 eV, and their lifetimes, which would smooth peaks and dips, are left out.", "A reflectance is a flat surface's at normal incidence, and the colour is that of its mirror reflection in daylight. They and ε are means over polarisations. The film is free-standing and has that mean ε, and the sunlight is AM1.5G. The sphere is far smaller than the wavelength, and a value for a range is a mean over photon energy. The dip is the lowest clear local minimum from 390 to 750 nm, and its place is only rough.", "r²SCAN puts the filled d bands of Cu too high, so any transitions from them begin too low, in a true metal by some tenths of an eV.", "The lowest plasmon is taken as the first energy at which ε₁ rises through zero with an ε₂ under 2, or under 5 if that zero is sharp. The strongest peak of energy loss can lie far higher. Over 8 eV ε₁ often grazes zero, so the plasmon can be many eV wide, and another zero could have counted. Its energy hasn't been tested against measurement."], "values": {"unscreened_plasma_energy_of_free_electrons_eV": 3.46, "least_unscreened_plasma_energy_over_polarisations_eV": 2.09, "polarisation_of_plasmon_and_onset": "across c", "lowest_plasmon_eV": 14.14, "interband_onset_eV": null, "reflectance_percent": {"450 nm": 39, "550 nm": 35, "633 nm": 31, "650 nm": 31}, "permittivity_at_633_nm": {"ε1": 6.4, "ε2": 8.2}, "dip_in_reflectance": {"wavelength_nm": 600, "reflectance_percent": 30}, "interband_ε2": {"0.5 eV": 36, "0.75 eV": 23, "1 eV": 9.5, "1.25 eV": 6.7, "1.5 eV": 9.0, "2 eV": 8.1, "3 eV": 14, "5 eV": 8.3}, "colour_CIELAB": {"L*": 65, "a*": -4, "b*": -6, "C*": 7}, "sunlight_absorbed_by_an_opaque_piece_percent": 55, "daylight_through_a_10_nm_film_percent": 40, "width_of_hyperbolic_range_eV": 0.41, "absorption_of_a_small_sphere_in_water_um2_per_um3": {"400 to 700 nm": 12, "700 to 1350 nm": 10}, "mean_interband_ε2_from_800_to_2500_nm": 16}, "structure": {"cell": {"a": 4.08, "c": 7.569}, "sites": [["Ca", "1a", 0, 0, 0], ["Cu", "2d", "1/3", "2/3", 0.3103], ["Ag", "1b", 0, 0, 0.5], ["As", "2d", "1/3", "2/3", 0.7474]], "relaxed_in": "r²SCAN", "starting_structure": "a calculated one from the Alexandria database"}, "ground_state": {"method": "r²SCAN", "program": "dft", "energy_above_hull_meV_per_atom": 70, "magnetic_order": "none"}, "notes_on_the_results": {"notes": ["The free electrons' plasma energy is 3.46 eV (4.0 across c and 2.1 along c). The plasmon is given for light polarised across c, where the crystal conducts best. That polarisation's ε₁ first rises through zero at 1.71 eV, but with an ε₂ of 6.5 that is too damped to count as a plasmon. The lowest zero that is sharp, or has little loss, is the plasmon at 14.14 eV.", "Up to 8 eV, the mean ε₂ of the transitions between bands has a local peak of 14 at 3.1 eV. For light polarised across c, the ε₂ of the transitions between bands is already over 1 at 0.3 eV, the lowest energy that is looked at, so no onset is given. A clear window, in which it stays under 1 just above the plasmon, is looked for only where the plasmon lies under 5 eV.", "At 633 nm, by axis, ε is 3.2 + 5.2i across c and 13 + 14i along c. Depending on the polarisation, it reflects 25% across c and 43% along c, a contrast of 19 points by the unrounded values.", "Between 0.5 and 5 eV, a small sphere of it in water absorbs with its most prominent peak at 1.72 eV, where its cross-section for each volume is 16 μm² per μm³ and ε is 0.09 + 6.4i for the polarisation that absorbs most. By 5 eV that cross-section has risen further, to 51. The sphere's plasmon needs ε₁ near −3.5 and a small ε₂.", "From 0.81 eV to 1.22 eV the crystal is hyperbolic: ε₁ is negative for one polarisation and positive for another, and in both larger in size than ε₂. The loss matters least at 1.04 eV, where ε is −18 + 12i across c and 12 + 3.6i along c. Its lower end is set by the negative ε₁, and just beyond it ε is −31 + 31i across c. Its upper end is set by the negative ε₁, and just beyond it ε is −7.6 + 7.7i across c."]}, "run_times": {"this_property": ["r²SCAN single point with independent-particle optics (6 atoms, 648 k-points, 87 bands, k·p interpolation between the k-points): 27 s on 4 vCPUs (AMD EPYC)."]}}